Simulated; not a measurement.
{"formula": "Pd3CdH", "space_group": "Pm-3m", "property": "electric field gradients and quadrupole couplings", "method": {"name": "r²SCAN", "program": "our DFT code", "known_error": "In our tests on 74 crystals, 83 quadrupole couplings of various elements lay typically 10% from the measured ones, and within 25% four times in five, though small ones can be far off."}, "notes": ["The gradients are for atoms at rest. Vzz is the tensor's principal value of largest size. A coupling is the size of eQVzz/h, for the isotope's tabulated quadrupole moment Q (Stone, IAEA, INDC(NDS)-0833, 2021).", "The gradient at Pd is what is left of large parts that cancel. In our repeats of gradients over 0.3 × 10²¹ V/m² that passed our other checks, our DFT code's and VASP's sizes differed by over a quarter at 3 of 36 sites of Pd and 12 of 55 of Pt.", "Our tests had no ²H."], "structure": {"cell": {"a": 4.037}, "sites": [["Pd", "3c", 0, 0.5, 0.5], ["Cd", "1a", 0, 0, 0], ["H", "1b", 0.5, 0.5, 0.5]], "relaxed_in": "r²SCAN", "starting_structure": "a calculated one, made by putting other elements into a structure from the Materials Project or the Crystallography Open Database and relaxing it with the learned potential PET-OMat"}, "values": {"sites": {"Pd": {"Vzz_1e21_V_per_m2": -3.07, "asymmetry": 0.0, "Vzz_axis": "along ⟨100⟩ (towards a neighbouring H)", "isotope": "105Pd", "quadrupole_coupling_size_MHz": 49.0, "highest_NQR_line_MHz": 14.7}, "Cd": {"Vzz_1e21_V_per_m2": 0.0}, "H": {"Vzz_1e21_V_per_m2": 0.0}}}, "ground_state": {"method": "r²SCAN", "program": "our DFT code", "energy_above_hull_meV_per_atom": 0, "magnetic_order": "none"}, "notes_on_the_results": {"notes": ["Among the atoms of Pd, Vzz lies along 3 different directions.", "By Löwdin's projections, Pd's d orbitals hold 9.50 electrons, and dxy + dx²−y² − (dxz + dyz)/2 − dz² is +0.10, with z along the axis of Vzz. These counts move charge from anions to cations, so they compare only between sites with like neighbours, and to about 0.03 electron. A positive imbalance makes Vzz more positive, but uneven p orbitals, which aren't counted, often outweigh it."]}, "run_times": {"this_property": ["Our DFT code, r²SCAN single point with electric field gradients, 2 runs (5 atoms): 5 s (2,916 k-points) and 8 s (6,912 k-points) on 4 vCPUs (AMD EPYC).", "Our DFT code, r²SCAN single point (5 atoms, 1,372 k-points): 2 s on 4 vCPUs (AMD EPYC).", "Together these used 60 vCPU-seconds."]}}